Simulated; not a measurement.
{"material": "amorphous Y₀.₇Ti₀.₃O₁.₆₅ on GaN", "family": "amorphous insulators on GaN and silicon carbide", "design": {"channel": "GaN", "host": "Y", "guest": "Ti", "share": 0.3, "nitrogen": 0}, "what": "one periodic stack of amorphous Y₀.₇Ti₀.₃O₁.₆₅ and GaN(0001), with two interfaces", "formula": "Ga120Ti12Y28H18N120O75", "method": "Quenched from the melt with the learned potential PET-MAD, and partly relaxed in r²SCAN with the channel's inner planes held. The barriers use this stack's line-up, HSE06 edges for the channel, and dielectric-dependent PBE0 edges for the vibrating glass. The channel is two mirrored halves, whose backs are capped with hydrogen and face each other across a gap.", "check_against_measurements": {"summary": "Barriers for holes were compared with 18 photoemission values from three groups, mostly of simple oxides on GaN. A change of insulator within one group's values was 0.63 eV off, against 1.03 eV for predicting no change, but among the metal oxides alone it was hardly better than predicting no change. Barriers for electrons failed the same check (1.6 eV off, no better than no change), and oxynitrides, the interface's own dipole and the other properties are unchecked.", "properties": {"barrier for holes": {"bar": "missed, with an error in a change of 0.63 eV, where 0.5 was allowed and predicting no change gives 1.03", "least_change_taken_as_resolved": "0.65 eV"}}, "failed": {"barrier for electrons": "an error in a change of 1.63 eV, against a bar of 0.50 and 1.60 for predicting no change"}}, "known_limit": "Against 12 measured cases on GaN and SiC, ten of this method's conduction edges were within about 0.8 eV, as often high as low. MgO's was about 3 eV too low, and that of an oxide of Al and Ti 1.5 eV too high. So a change in the barrier for electrons between insulators was no better than predicting none.", "caveats": ["By our own rule, a cell is partly crystallised if its cations' strongest Bragg peak is over half a perfect crystal's. Glassy ones have 0.15 to 0.4 of it, and some lie between.", "The hybrid's gaps of these glasses can miss those of real films by about 2 eV either way. Silica's is 9.9 eV against a measured 8.9 (Afanas'ev and Stesmans, 2000), and MgO's barriers on GaN are 2.3 eV for holes and 0.1 for electrons, against a measured 1.2 and 2.8 (Supardan and colleagues, 2019)."], "quench_ps": 13.8, "partly_crystallised": false, "strongest_bragg_peak_of_the_cations": 0.305, "barriers_ev": {"electrons": 1.33, "holes": 1.043}, "r2scan_gap_at_one_k_point_ev": 2.329, "largest_force_left_ev_angstrom": 0.113, "structure_from_learned_potential": {"lattice_angstrom": [[9.567, 5.524, 0.0], [-9.567, 5.524, 0.0], [0.0, 0.0, 46.082]], "sites_fractional": [["Ga", 0.9981, 0.5007, 0.6049], ["Ga", 0.1679, 0.8439, 0.6093], ["Ga", 0.9895, 0.9985, 0.6086], ["Ga", 0.1703, 0.3329, 0.6064], ["Ga", 0.3264, 0.6673, 0.6099], ["Ga", 0.3341, 0.1662, 0.6091], ["Ga", 0.5027, 0.5019, 0.6113], ["Ga", 0.6583, 0.8226, 0.6091], ["Ga", 0.5075, 0.997, 0.6098], ["Ga", 0.6677, 0.3365, 0.6096], ["Ga", 0.8425, 0.6696, 0.6101], ["Ga", 0.8323, 0.1691, 0.606], ["N", 0.1638, 0.6723, 0.5948], ["N", 0.3407, 0.0025, 0.5957], ["N", 0.1643, 0.1626, 0.5952], ["N", 0.3362, 0.5035, 0.5959], ["N", 0.4954, 0.8279, 0.5948], ["N", 0.4993, 0.3353, 0.5956], ["N", 0.6705, 0.6634, 0.5959], ["N", 0.8222, 0.9964, 0.5944], ["N", 0.6662, 0.1699, 0.5947], ["N", 0.8315, 0.4995, 0.5941], ["N", 0.0001, 0.8381, 0.5945], ["N", 0.003, 0.3337, 0.5936], ["Ga", 0.1674, 0.6686, 0.5525], ["Ga", 0.3346, 0.0003, 0.5531], ["Ga", 0.1665, 0.1653, 0.5525], ["Ga", 0.335, 0.5015, 0.553], ["Ga", 0.4995, 0.8329, 0.5527], ["Ga", 0.5, 0.3341, 0.5531], ["Ga", 0.6673, 0.6659, 0.5532], ["Ga", 0.8315, 0.9988, 0.5523], ["Ga", 0.6657, 0.1672, 0.5524], ["Ga", 0.832, 0.4999, 0.5521], ["Ga", 0.9999, 0.8334, 0.5526], ["Ga", 0.0005, 0.3332, 0.5514], ["N", 0.0, 0.5, 0.5386], ["N", 0.1667, 0.8333, 0.5386], ["N", 0.0, 0.0, 0.5386], ["N", 0.1667, 0.3333, 0.5386], ["N", 0.3333, 0.6667, 0.5386], ["N", 0.3333, 0.1667, 0.5386], ["N", 0.5, 0.5, 0.5386], ["N", 0.6667, 0.8333, 0.5386], ["N", 0.5, 0.0, 0.5386], ["N", 0.6667, 0.3333, 0.5386], ["N", 0.8333, 0.6667, 0.5386], ["N", 0.8333, 0.1667, 0.5386], ["Ga", 0.0, 0.5, 0.4961], ["Ga", 0.1667, 0.8333, 0.4961], ["Ga", 0.0, 0.0, 0.4961], ["Ga", 0.1667, 0.3333, 0.4961], ["Ga", 0.3333, 0.6667, 0.4961], ["Ga", 0.3333, 0.1667, 0.4961], ["Ga", 0.5, 0.5, 0.4961], ["Ga", 0.6667, 0.8333, 0.4961], ["Ga", 0.5, 0.0, 0.4961], ["Ga", 0.6667, 0.3333, 0.4961], ["Ga", 0.8333, 0.6667, 0.4961], ["Ga", 0.8333, 0.1667, 0.4961], ["N", 0.1667, 0.6667, 0.4822], ["N", 0.3333, 1.0, 0.4822], ["N", 0.1667, 0.1667, 0.4822], ["N", 0.3333, 0.5, 0.4822], ["N", 0.5, 0.8333, 0.4822], ["N", 0.5, 0.3333, 0.4822], ["N", 0.6667, 0.6667, 0.4822], ["N", 0.8333, 1.0, 0.4822], ["N", 0.6667, 0.1667, 0.4822], ["N", 0.8333, 0.5, 0.4822], ["N", 0.0, 0.8333, 0.4822], ["N", 1.0, 0.3333, 0.4822], ["Ga", 0.1667, 0.6667, 0.4398], ["Ga", 0.3333, 1.0, 0.4398], ["Ga", 0.1667, 0.1667, 0.4398], ["Ga", 0.3333, 0.5, 0.4398], ["Ga", 0.5, 0.8333, 0.4398], ["Ga", 0.5, 0.3333, 0.4398], ["Ga", 0.6667, 0.6667, 0.4398], ["Ga", 0.8333, 1.0, 0.4398], ["Ga", 0.6667, 0.1667, 0.4398], ["Ga", 0.8333, 0.5, 0.4398], ["Ga", 0.0, 0.8333, 0.4398], ["Ga", 1.0, 0.3333, 0.4398], ["N", 0.0, 0.5, 0.4259], ["N", 0.1667, 0.8333, 0.4259], ["N", 0.0, 0.0, 0.4259], ["N", 0.1667, 0.3333, 0.4259], ["N", 0.3333, 0.6667, 0.4259], ["N", 0.3333, 0.1667, 0.4259], ["N", 0.5, 0.5, 0.4259], ["N", 0.6667, 0.8333, 0.4259], ["N", 0.5, 0.0, 0.4259], ["N", 0.6667, 0.3333, 0.4259], ["N", 0.8333, 0.6667, 0.4259], ["N", 0.8333, 0.1667, 0.4259], ["Ga", 0.0, 0.5, 0.3834], ["Ga", 0.1667, 0.8333, 0.3834], ["Ga", 0.0, 0.0, 0.3834], ["Ga", 0.1667, 0.3333, 0.3834], ["Ga", 0.3333, 0.6667, 0.3834], ["Ga", 0.3333, 0.1667, 0.3834], ["Ga", 0.5, 0.5, 0.3834], ["Ga", 0.6667, 0.8333, 0.3834], ["Ga", 0.5, 0.0, 0.3834], ["Ga", 0.6667, 0.3333, 0.3834], ["Ga", 0.8333, 0.6667, 0.3834], ["Ga", 0.8333, 0.1667, 0.3834], ["N", 0.1667, 0.6667, 0.3695], ["N", 0.3333, 1.0, 0.3695], ["N", 0.1667, 0.1667, 0.3695], ["N", 0.3333, 0.5, 0.3695], ["N", 0.5, 0.8333, 0.3695], ["N", 0.5, 0.3333, 0.3695], ["N", 0.6667, 0.6667, 0.3695], ["N", 0.8333, 1.0, 0.3695], ["N", 0.6667, 0.1667, 0.3695], ["N", 0.8333, 0.5, 0.3695], ["N", 0.0, 0.8333, 0.3695], ["N", 1.0, 0.3333, 0.3695], ["H", 0.3333, 1.0, 0.3474], ["H", 0.1667, 0.1667, 0.3474], ["H", 0.3333, 0.5, 0.3474], ["H", 0.5, 0.8333, 0.3474], ["H", 0.6667, 0.6667, 0.3474], ["H", 0.6667, 0.1667, 0.3474], ["H", 0.8333, 0.5, 0.3474], ["H", 0.0, 0.8333, 0.3474], ["H", 1.0, 0.3333, 0.3474], ["Ga", 0.995, 0.4999, 0.0021], ["Ga", 0.1664, 0.8324, 0.9993], ["Ga", 0.9989, 0.9986, 0.9992], ["Ga", 0.1657, 0.3357, 0.0003], ["Ga", 0.333, 0.6691, 0.0012], ["Ga", 0.3338, 0.1671, 0.007], ["Ga", 0.4984, 0.5046, 0.9979], ["Ga", 0.6697, 0.8356, 0.0019], ["Ga", 0.5031, 0.0042, 0.9999], ["Ga", 0.6695, 0.3379, 0.9971], ["Ga", 0.8323, 0.6686, 0.0006], ["Ga", 0.8354, 0.1664, 0.9987], ["N", 0.1663, 0.6672, 0.0144], ["N", 0.3334, 0.0001, 0.0144], ["N", 0.1666, 0.169, 0.0135], ["N", 0.3328, 0.5013, 0.014], ["N", 0.4994, 0.8358, 0.0141], ["N", 0.501, 0.3371, 0.0123], ["N", 0.6637, 0.6653, 0.0146], ["N", 0.8358, 0.0019, 0.0144], ["N", 0.6699, 0.172, 0.0131], ["N", 0.8296, 0.5003, 0.0144], ["N", 0.002, 0.835, 0.0141], ["N", 0.9989, 0.3327, 0.0144], ["Ga", 0.1667, 0.6668, 0.0566], ["Ga", 0.3333, 0.9981, 0.0571], ["Ga", 0.1648, 0.1667, 0.0569], ["Ga", 0.3338, 0.5002, 0.0562], ["Ga", 0.5, 0.8337, 0.0565], ["Ga", 0.5028, 0.3362, 0.0563], ["Ga", 0.6664, 0.6663, 0.0564], ["Ga", 0.8339, 0.0007, 0.0564], ["Ga", 0.6679, 0.1681, 0.0555], ["Ga", 0.8325, 0.4999, 0.0564], ["Ga", 0.0003, 0.8335, 0.0561], ["Ga", 0.9993, 0.3327, 0.0564], ["N", 0.0, 0.5, 0.0702], ["N", 0.1667, 0.8333, 0.0702], ["N", 0.0, 0.0, 0.0702], ["N", 0.1667, 0.3333, 0.0702], ["N", 0.3333, 0.6667, 0.0702], ["N", 0.3333, 0.1667, 0.0702], ["N", 0.5, 0.5, 0.0702], ["N", 0.6667, 0.8333, 0.0702], ["N", 0.5, 0.0, 0.0702], ["N", 0.6667, 0.3333, 0.0702], ["N", 0.8333, 0.6667, 0.0702], ["N", 0.8333, 0.1667, 0.0702], ["Ga", 0.0, 0.5, 0.1127], ["Ga", 0.1667, 0.8333, 0.1127], ["Ga", 0.0, 0.0, 0.1127], ["Ga", 0.1667, 0.3333, 0.1127], ["Ga", 0.3333, 0.6667, 0.1127], ["Ga", 0.3333, 0.1667, 0.1127], ["Ga", 0.5, 0.5, 0.1127], ["Ga", 0.6667, 0.8333, 0.1127], ["Ga", 0.5, 0.0, 0.1127], ["Ga", 0.6667, 0.3333, 0.1127], ["Ga", 0.8333, 0.6667, 0.1127], ["Ga", 0.8333, 0.1667, 0.1127], ["N", 0.1667, 0.6667, 0.1266], ["N", 0.3333, 1.0, 0.1266], ["N", 0.1667, 0.1667, 0.1266], ["N", 0.3333, 0.5, 0.1266], ["N", 0.5, 0.8333, 0.1266], ["N", 0.5, 0.3333, 0.1266], ["N", 0.6667, 0.6667, 0.1266], ["N", 0.8333, 1.0, 0.1266], ["N", 0.6667, 0.1667, 0.1266], ["N", 0.8333, 0.5, 0.1266], ["N", 0.0, 0.8333, 0.1266], ["N", 1.0, 0.3333, 0.1266], ["Ga", 0.1667, 0.6667, 0.1691], ["Ga", 0.3333, 1.0, 0.1691], ["Ga", 0.1667, 0.1667, 0.1691], ["Ga", 0.3333, 0.5, 0.1691], ["Ga", 0.5, 0.8333, 0.1691], ["Ga", 0.5, 0.3333, 0.1691], ["Ga", 0.6667, 0.6667, 0.1691], ["Ga", 0.8333, 1.0, 0.1691], ["Ga", 0.6667, 0.1667, 0.1691], ["Ga", 0.8333, 0.5, 0.1691], ["Ga", 0.0, 0.8333, 0.1691], ["Ga", 1.0, 0.3333, 0.1691], ["N", 0.0, 0.5, 0.183], ["N", 0.1667, 0.8333, 0.183], ["N", 0.0, 0.0, 0.183], ["N", 0.1667, 0.3333, 0.183], ["N", 0.3333, 0.6667, 0.183], ["N", 0.3333, 0.1667, 0.183], ["N", 0.5, 0.5, 0.183], ["N", 0.6667, 0.8333, 0.183], ["N", 0.5, 0.0, 0.183], ["N", 0.6667, 0.3333, 0.183], ["N", 0.8333, 0.6667, 0.183], ["N", 0.8333, 0.1667, 0.183], ["Ga", 0.0, 0.5, 0.2254], ["Ga", 0.1667, 0.8333, 0.2254], ["Ga", 0.0, 0.0, 0.2254], ["Ga", 0.1667, 0.3333, 0.2254], ["Ga", 0.3333, 0.6667, 0.2254], ["Ga", 0.3333, 0.1667, 0.2254], ["Ga", 0.5, 0.5, 0.2254], ["Ga", 0.6667, 0.8333, 0.2254], ["Ga", 0.5, 0.0, 0.2254], ["Ga", 0.6667, 0.3333, 0.2254], ["Ga", 0.8333, 0.6667, 0.2254], ["Ga", 0.8333, 0.1667, 0.2254], ["N", 0.1667, 0.6667, 0.2393], ["N", 0.3333, 1.0, 0.2393], ["N", 0.1667, 0.1667, 0.2393], ["N", 0.3333, 0.5, 0.2393], ["N", 0.5, 0.8333, 0.2393], ["N", 0.5, 0.3333, 0.2393], ["N", 0.6667, 0.6667, 0.2393], ["N", 0.8333, 1.0, 0.2393], ["N", 0.6667, 0.1667, 0.2393], ["N", 0.8333, 0.5, 0.2393], ["N", 0.0, 0.8333, 0.2393], ["N", 1.0, 0.3333, 0.2393], ["H", 0.3333, 1.0, 0.2615], ["H", 0.1667, 0.1667, 0.2615], ["H", 0.3333, 0.5, 0.2615], ["H", 0.5, 0.8333, 0.2615], ["H", 0.6667, 0.6667, 0.2615], ["H", 0.6667, 0.1667, 0.2615], ["H", 0.8333, 0.5, 0.2615], ["H", 0.0, 0.8333, 0.2615], ["H", 1.0, 0.3333, 0.2615], ["O", 0.1916, 0.1963, 0.909], ["Y", 0.7521, 0.9892, 0.6691], ["Y", 0.0598, 0.9588, 0.6796], ["O", 0.5013, 0.8259, 0.9153], ["O", 0.5749, 0.6437, 0.9102], ["Y", 0.086, 0.874, 0.7859], ["O", 0.4155, 0.5145, 0.7092], ["O", 0.5852, 0.0861, 0.8066], ["O", 0.2546, 0.6911, 0.7085], ["O", 0.8798, 0.9267, 0.9008], ["Y", 0.4518, 0.6971, 0.6806], ["O", 0.497, 0.306, 0.7028], ["Y", 0.4963, 0.237, 0.7974], ["O", 0.9136, 0.5409, 0.7109], ["O", 0.6703, 0.3493, 0.957], ["O", 0.6141, 0.8704, 0.709], ["O", 0.3828, 0.8263, 0.7567], ["O", 0.2966, 0.6685, 0.6493], ["Y", 0.7488, 0.375, 0.7438], ["O", 0.5721, 0.9346, 0.8553], ["O", 0.6897, 0.5339, 0.7272], ["O", 0.1313, 0.4624, 0.9097], ["O", 0.4014, 0.3109, 0.7569], ["O", 0.8225, 0.1957, 0.8957], ["O", 0.4603, 0.7278, 0.8129], ["Y", 0.9317, 0.792, 0.8647], ["O", 0.1146, 0.2765, 0.8234], ["Y", 0.7754, 0.8702, 0.7399], ["O", 0.4978, 0.0972, 0.9019], ["Y", 0.5071, 0.1476, 0.6711], ["Ti", 0.5186, 0.7109, 0.9415], ["Y", 0.5885, 0.0203, 0.7425], ["Ti", 0.9322, 0.7012, 0.7273], ["O", 0.745, 0.4887, 0.8494], ["O", 0.554, 0.0046, 0.6492], ["O", 0.5, 0.2304, 0.8479], ["O", 0.0008, 0.4835, 0.6455], ["O", 0.3261, 0.6585, 0.9587], ["Ti", 0.5648, 0.416, 0.8563], ["O", 0.3394, 0.1699, 0.6494], ["O", 0.1114, 0.528, 0.8362], ["O", 0.4067, 0.0091, 0.7109], ["Y", 0.1171, 0.5099, 0.7431], ["O", 0.0109, 0.0046, 0.96], ["Ti", 0.0122, 0.3408, 0.6609], ["Y", 0.3538, 0.8962, 0.9273], ["O", 0.5611, 0.6257, 0.7635], ["O", 0.0058, 0.0202, 0.7944], ["O", 0.2802, 0.4337, 0.8678], ["O", 0.9525, 0.7188, 0.819], ["Y", 0.6782, 0.1783, 0.9345], ["O", 0.1048, 0.0187, 0.8546], ["O", 0.9438, 0.9915, 0.6471], ["Y", 0.6575, 0.1571, 0.8602], ["Y", 0.0376, 0.3551, 0.8657], ["Y", 0.3049, 0.1129, 0.8841], ["O", 0.7271, 0.7405, 0.8477], ["O", 0.5031, 0.021, 0.9609], ["Y", 0.0051, 0.8291, 0.9343], ["O", 0.6281, 0.792, 0.6489], ["O", 0.9206, 0.0507, 0.7049], ["O", 0.2246, 0.1386, 0.7063], ["Ti", 0.132, 0.1167, 0.8216], ["O", 0.1641, 0.3307, 0.6478], ["O", 0.0941, 0.7121, 0.7552], ["O", 0.5037, 0.3783, 0.8951], ["O", 0.875, 0.6602, 0.6491], ["O", 0.7042, 0.4429, 0.7881], ["O", 0.1615, 0.3525, 0.9598], ["O", 0.6245, 0.8774, 0.7741], ["O", 0.5461, 0.188, 0.7537], ["Y", 0.7116, 0.6364, 0.805], ["O", 0.8309, 0.6743, 0.9617], ["Ti", 0.364, 0.1556, 0.7312], ["O", 0.6613, 0.83, 0.9622], ["O", 0.1795, 0.8345, 0.9601], ["Ti", 0.4455, 0.7102, 0.7739], ["Ti", 0.2583, 0.8416, 0.731], ["O", 0.9251, 0.4036, 0.7721], ["Y", 0.332, 0.4144, 0.9107], ["O", 0.0634, 0.2878, 0.7504], ["Ti", 0.6113, 0.9394, 0.8151], ["Y", 0.6668, 0.8372, 0.8818], ["Y", 0.9265, 0.2039, 0.7938], ["Ti", 0.1443, 0.5009, 0.9468], ["O", 0.1024, 0.8174, 0.7062], ["O", 0.8533, 0.1934, 0.6471], ["O", 0.4968, 0.4616, 0.8236], ["Y", 0.3276, 0.3261, 0.6768], ["O", 0.7906, 0.0215, 0.8211], ["O", 0.9974, 0.4992, 0.9621], ["O", 0.6636, 0.342, 0.6499], ["O", 0.5046, 0.5022, 0.6525], ["O", 0.1658, 0.8686, 0.649], ["Y", 0.6868, 0.5316, 0.9295], ["Ti", 0.5086, 0.4778, 0.7375], ["Y", 0.7025, 0.5272, 0.675], ["O", 0.8794, 0.7644, 0.7619], ["O", 0.856, 0.2934, 0.8351], ["Y", 0.2985, 0.5062, 0.8245], ["O", 0.2774, 0.5452, 0.7749], ["O", 0.815, 0.083, 0.7543], ["Y", 0.9123, 0.4954, 0.8156], ["O", 0.8717, 0.662, 0.9032], ["O", 0.2499, 0.993, 0.7523], ["O", 0.2723, 0.0967, 0.8072], ["O", 0.756, 0.204, 0.714], ["O", 0.8565, 0.7812, 0.7038], ["Ti", 0.9258, 0.1978, 0.7242], ["O", 0.1874, 0.9072, 0.9021], ["Y", 0.1118, 0.6775, 0.6707], ["O", 0.0411, 0.3713, 0.6991], ["O", 0.4916, 0.5209, 0.958], ["O", 0.8382, 0.1584, 0.9591], ["Y", 0.972, 0.1206, 0.927]]}, "structure_after_r2scan": {"lattice_angstrom": [[9.567, 5.524, 0.0], [-9.567, 5.524, 0.0], [0.0, 0.0, 46.082]], "sites_fractional": [["Ga", 0.999, 0.4997, 0.6058], ["Ga", 0.1685, 0.8419, 0.6094], ["Ga", 0.9913, 0.998, 0.609], ["Ga", 0.1712, 0.3321, 0.6063], ["Ga", 0.3292, 0.6667, 0.6095], ["Ga", 0.3347, 0.1656, 0.6087], ["Ga", 0.5023, 0.5003, 0.6115], ["Ga", 0.6601, 0.8225, 0.609], ["Ga", 0.5092, 0.9962, 0.6096], ["Ga", 0.6678, 0.3352, 0.6098], ["Ga", 0.8413, 0.6683, 0.6103], ["Ga", 0.8331, 0.1681, 0.6061], ["N", 0.165, 0.6706, 0.595], ["N", 0.3415, 0.0014, 0.5957], ["N", 0.1649, 0.162, 0.595], ["N", 0.3371, 0.5024, 0.5957], ["N", 0.4974, 0.8275, 0.5945], ["N", 0.5001, 0.335, 0.5954], ["N", 0.6698, 0.662, 0.5958], ["N", 0.8242, 0.9962, 0.5945], ["N", 0.6678, 0.1697, 0.5946], ["N", 0.8328, 0.4987, 0.5945], ["N", 0.0009, 0.837, 0.5947], ["N", 0.0038, 0.3335, 0.5938], ["Ga", 0.1672, 0.6682, 0.5526], ["Ga", 0.3348, 0.0001, 0.5531], ["Ga", 0.1664, 0.1652, 0.5525], ["Ga", 0.3354, 0.5014, 0.553], ["Ga", 0.4998, 0.8329, 0.5526], ["Ga", 0.5003, 0.3343, 0.5532], ["Ga", 0.6672, 0.6655, 0.5533], ["Ga", 0.8317, 0.9988, 0.5524], ["Ga", 0.666, 0.1673, 0.5525], ["Ga", 0.8323, 0.4999, 0.5525], ["Ga", 0.9999, 0.8334, 0.5528], ["Ga", 0.0006, 0.3334, 0.5516], ["N", 0.0, 0.5, 0.5386], ["N", 0.1667, 0.8333, 0.5386], ["N", 0.0, 0.0, 0.5386], ["N", 0.1667, 0.3333, 0.5386], ["N", 0.3333, 0.6667, 0.5386], ["N", 0.3333, 0.1667, 0.5386], ["N", 0.5, 0.5, 0.5386], ["N", 0.6667, 0.8333, 0.5386], ["N", 0.5, 0.0, 0.5386], ["N", 0.6667, 0.3333, 0.5386], ["N", 0.8333, 0.6667, 0.5386], ["N", 0.8333, 0.1667, 0.5386], ["Ga", 0.0, 0.5, 0.4961], ["Ga", 0.1667, 0.8333, 0.4961], ["Ga", 0.0, 0.0, 0.4961], ["Ga", 0.1667, 0.3333, 0.4961], ["Ga", 0.3333, 0.6667, 0.4961], ["Ga", 0.3333, 0.1667, 0.4961], ["Ga", 0.5, 0.5, 0.4961], ["Ga", 0.6667, 0.8333, 0.4961], ["Ga", 0.5, 0.0, 0.4961], ["Ga", 0.6667, 0.3333, 0.4961], ["Ga", 0.8333, 0.6667, 0.4961], ["Ga", 0.8333, 0.1667, 0.4961], ["N", 0.1667, 0.6667, 0.4822], ["N", 0.3333, 1.0, 0.4822], ["N", 0.1667, 0.1667, 0.4822], ["N", 0.3333, 0.5, 0.4822], ["N", 0.5, 0.8333, 0.4822], ["N", 0.5, 0.3333, 0.4822], ["N", 0.6667, 0.6667, 0.4822], ["N", 0.8333, 1.0, 0.4822], ["N", 0.6667, 0.1667, 0.4822], ["N", 0.8333, 0.5, 0.4822], ["N", 0.0, 0.8333, 0.4822], ["N", 1.0, 0.3333, 0.4822], ["Ga", 0.1667, 0.6667, 0.4398], ["Ga", 0.3333, 1.0, 0.4398], ["Ga", 0.1667, 0.1667, 0.4398], ["Ga", 0.3333, 0.5, 0.4398], ["Ga", 0.5, 0.8333, 0.4398], ["Ga", 0.5, 0.3333, 0.4398], ["Ga", 0.6667, 0.6667, 0.4398], ["Ga", 0.8333, 1.0, 0.4398], ["Ga", 0.6667, 0.1667, 0.4398], ["Ga", 0.8333, 0.5, 0.4398], ["Ga", 0.0, 0.8333, 0.4398], ["Ga", 1.0, 0.3333, 0.4398], ["N", 0.0, 0.5, 0.4259], ["N", 0.1667, 0.8333, 0.4259], ["N", 0.0, 0.0, 0.4259], ["N", 0.1667, 0.3333, 0.4259], ["N", 0.3333, 0.6667, 0.4259], ["N", 0.3333, 0.1667, 0.4259], ["N", 0.5, 0.5, 0.4259], ["N", 0.6667, 0.8333, 0.4259], ["N", 0.5, 0.0, 0.4259], ["N", 0.6667, 0.3333, 0.4259], ["N", 0.8333, 0.6667, 0.4259], ["N", 0.8333, 0.1667, 0.4259], ["Ga", 0.0, 0.5, 0.3834], ["Ga", 0.1667, 0.8333, 0.3834], ["Ga", 0.0, 0.0, 0.3834], ["Ga", 0.1667, 0.3333, 0.3834], ["Ga", 0.3333, 0.6667, 0.3834], ["Ga", 0.3333, 0.1667, 0.3834], ["Ga", 0.5, 0.5, 0.3834], ["Ga", 0.6667, 0.8333, 0.3834], ["Ga", 0.5, 0.0, 0.3834], ["Ga", 0.6667, 0.3333, 0.3834], ["Ga", 0.8333, 0.6667, 0.3834], ["Ga", 0.8333, 0.1667, 0.3834], ["N", 0.1667, 0.6667, 0.3695], ["N", 0.3333, 1.0, 0.3695], ["N", 0.1667, 0.1667, 0.3695], ["N", 0.3333, 0.5, 0.3695], ["N", 0.5, 0.8333, 0.3695], ["N", 0.5, 0.3333, 0.3695], ["N", 0.6667, 0.6667, 0.3695], ["N", 0.8333, 1.0, 0.3695], ["N", 0.6667, 0.1667, 0.3695], ["N", 0.8333, 0.5, 0.3695], ["N", 0.0, 0.8333, 0.3695], ["N", 1.0, 0.3333, 0.3695], ["H", 0.3333, 1.0, 0.3474], ["H", 0.1667, 0.1667, 0.3474], ["H", 0.3333, 0.5, 0.3474], ["H", 0.5, 0.8333, 0.3474], ["H", 0.6667, 0.6667, 0.3474], ["H", 0.6667, 0.1667, 0.3474], ["H", 0.8333, 0.5, 0.3474], ["H", 0.0, 0.8333, 0.3474], ["H", 1.0, 0.3333, 0.3474], ["Ga", 0.9955, 0.4984, 0.0015], ["Ga", 0.1667, 0.8312, 0.9991], ["Ga", 0.9986, 0.9963, 0.9993], ["Ga", 0.1655, 0.333, 0.0006], ["Ga", 0.3321, 0.6666, 0.0007], ["Ga", 0.3335, 0.1656, 0.0067], ["Ga", 0.498, 0.5023, 0.998], ["Ga", 0.6691, 0.8338, 0.0015], ["Ga", 0.5024, 0.0013, 0.9997], ["Ga", 0.6695, 0.3349, 0.997], ["Ga", 0.8319, 0.6667, 0.0004], ["Ga", 0.8357, 0.1646, 0.9987], ["N", 0.1664, 0.6656, 0.0142], ["N", 0.3339, 0.999, 0.0143], ["N", 0.1662, 0.1667, 0.0138], ["N", 0.3326, 0.4997, 0.0139], ["N", 0.4987, 0.8328, 0.0139], ["N", 0.5015, 0.3355, 0.0123], ["N", 0.6636, 0.664, 0.0144], ["N", 0.8353, 0.9997, 0.0143], ["N", 0.6694, 0.1693, 0.013], ["N", 0.8302, 0.4985, 0.0141], ["N", 0.0018, 0.8328, 0.0141], ["N", 0.9992, 0.3318, 0.0143], ["Ga", 0.1667, 0.6666, 0.0563], ["Ga", 0.3333, 0.9979, 0.0569], ["Ga", 0.1647, 0.1665, 0.0569], ["Ga", 0.3337, 0.5003, 0.0561], ["Ga", 0.4998, 0.8332, 0.0563], ["Ga", 0.5028, 0.3361, 0.0561], ["Ga", 0.6664, 0.6663, 0.0562], ["Ga", 0.8336, 0.0004, 0.0562], ["Ga", 0.6678, 0.1677, 0.0554], ["Ga", 0.8326, 0.4997, 0.0562], ["Ga", 0.0002, 0.8331, 0.056], ["Ga", 0.9992, 0.3327, 0.0563], ["N", 0.0, 0.5, 0.0702], ["N", 0.1667, 0.8333, 0.0702], ["N", 0.0, 0.0, 0.0702], ["N", 0.1667, 0.3333, 0.0702], ["N", 0.3333, 0.6667, 0.0702], ["N", 0.3333, 0.1667, 0.0702], ["N", 0.5, 0.5, 0.0702], ["N", 0.6667, 0.8333, 0.0702], ["N", 0.5, 0.0, 0.0702], ["N", 0.6667, 0.3333, 0.0702], ["N", 0.8333, 0.6667, 0.0702], ["N", 0.8333, 0.1667, 0.0702], ["Ga", 0.0, 0.5, 0.1127], ["Ga", 0.1667, 0.8333, 0.1127], ["Ga", 0.0, 0.0, 0.1127], ["Ga", 0.1667, 0.3333, 0.1127], ["Ga", 0.3333, 0.6667, 0.1127], ["Ga", 0.3333, 0.1667, 0.1127], ["Ga", 0.5, 0.5, 0.1127], ["Ga", 0.6667, 0.8333, 0.1127], ["Ga", 0.5, 0.0, 0.1127], ["Ga", 0.6667, 0.3333, 0.1127], ["Ga", 0.8333, 0.6667, 0.1127], ["Ga", 0.8333, 0.1667, 0.1127], ["N", 0.1667, 0.6667, 0.1266], ["N", 0.3333, 1.0, 0.1266], ["N", 0.1667, 0.1667, 0.1266], ["N", 0.3333, 0.5, 0.1266], ["N", 0.5, 0.8333, 0.1266], ["N", 0.5, 0.3333, 0.1266], ["N", 0.6667, 0.6667, 0.1266], ["N", 0.8333, 1.0, 0.1266], ["N", 0.6667, 0.1667, 0.1266], ["N", 0.8333, 0.5, 0.1266], ["N", 0.0, 0.8333, 0.1266], ["N", 1.0, 0.3333, 0.1266], ["Ga", 0.1667, 0.6667, 0.1691], ["Ga", 0.3333, 1.0, 0.1691], ["Ga", 0.1667, 0.1667, 0.1691], ["Ga", 0.3333, 0.5, 0.1691], ["Ga", 0.5, 0.8333, 0.1691], ["Ga", 0.5, 0.3333, 0.1691], ["Ga", 0.6667, 0.6667, 0.1691], ["Ga", 0.8333, 1.0, 0.1691], ["Ga", 0.6667, 0.1667, 0.1691], ["Ga", 0.8333, 0.5, 0.1691], ["Ga", 0.0, 0.8333, 0.1691], ["Ga", 1.0, 0.3333, 0.1691], ["N", 0.0, 0.5, 0.183], ["N", 0.1667, 0.8333, 0.183], ["N", 0.0, 0.0, 0.183], ["N", 0.1667, 0.3333, 0.183], ["N", 0.3333, 0.6667, 0.183], ["N", 0.3333, 0.1667, 0.183], ["N", 0.5, 0.5, 0.183], ["N", 0.6667, 0.8333, 0.183], ["N", 0.5, 0.0, 0.183], ["N", 0.6667, 0.3333, 0.183], ["N", 0.8333, 0.6667, 0.183], ["N", 0.8333, 0.1667, 0.183], ["Ga", 0.0, 0.5, 0.2254], ["Ga", 0.1667, 0.8333, 0.2254], ["Ga", 0.0, 0.0, 0.2254], ["Ga", 0.1667, 0.3333, 0.2254], ["Ga", 0.3333, 0.6667, 0.2254], ["Ga", 0.3333, 0.1667, 0.2254], ["Ga", 0.5, 0.5, 0.2254], ["Ga", 0.6667, 0.8333, 0.2254], ["Ga", 0.5, 0.0, 0.2254], ["Ga", 0.6667, 0.3333, 0.2254], ["Ga", 0.8333, 0.6667, 0.2254], ["Ga", 0.8333, 0.1667, 0.2254], ["N", 0.1667, 0.6667, 0.2393], ["N", 0.3333, 1.0, 0.2393], ["N", 0.1667, 0.1667, 0.2393], ["N", 0.3333, 0.5, 0.2393], ["N", 0.5, 0.8333, 0.2393], ["N", 0.5, 0.3333, 0.2393], ["N", 0.6667, 0.6667, 0.2393], ["N", 0.8333, 1.0, 0.2393], ["N", 0.6667, 0.1667, 0.2393], ["N", 0.8333, 0.5, 0.2393], ["N", 0.0, 0.8333, 0.2393], ["N", 1.0, 0.3333, 0.2393], ["H", 0.3333, 1.0, 0.2615], ["H", 0.1667, 0.1667, 0.2615], ["H", 0.3333, 0.5, 0.2615], ["H", 0.5, 0.8333, 0.2615], ["H", 0.6667, 0.6667, 0.2615], ["H", 0.6667, 0.1667, 0.2615], ["H", 0.8333, 0.5, 0.2615], ["H", 0.0, 0.8333, 0.2615], ["H", 1.0, 0.3333, 0.2615], ["O", 0.1925, 0.1876, 0.9092], ["Y", 0.7547, 0.9878, 0.6699], ["Y", 0.0515, 0.9382, 0.68], ["O", 0.4968, 0.8092, 0.9142], ["O", 0.5821, 0.637, 0.9105], ["Y", 0.0935, 0.8596, 0.7869], ["O", 0.4263, 0.5053, 0.7098], ["O", 0.5943, 0.0795, 0.8084], ["O", 0.2635, 0.6811, 0.709], ["O", 0.8882, 0.9172, 0.9016], ["Y", 0.4599, 0.6856, 0.6804], ["O", 0.4951, 0.2931, 0.7023], ["Y", 0.5023, 0.2246, 0.7974], ["O", 0.9291, 0.5259, 0.7146], ["O", 0.6691, 0.3402, 0.9569], ["O", 0.6202, 0.8588, 0.7089], ["O", 0.3908, 0.8187, 0.7573], ["O", 0.3074, 0.668, 0.6492], ["Y", 0.7558, 0.3616, 0.7446], ["O", 0.5815, 0.9253, 0.8555], ["O", 0.6939, 0.5161, 0.7273], ["O", 0.1347, 0.4485, 0.9096], ["O", 0.4063, 0.2977, 0.7571], ["O", 0.8211, 0.1759, 0.8964], ["O", 0.4667, 0.7179, 0.8133], ["Y", 0.9424, 0.7832, 0.8653], ["O", 0.1239, 0.2655, 0.8231], ["Y", 0.7805, 0.8552, 0.7406], ["O", 0.4965, 0.0825, 0.902], ["Y", 0.5003, 0.1387, 0.6705], ["Ti", 0.5202, 0.7017, 0.9412], ["Y", 0.5959, 0.0085, 0.7416], ["Ti", 0.9407, 0.6866, 0.7286], ["O", 0.7427, 0.4646, 0.8494], ["O", 0.5596, 0.0056, 0.6484], ["O", 0.4943, 0.2138, 0.8486], ["O", 0.007, 0.4831, 0.6464], ["O", 0.3249, 0.6509, 0.9584], ["Ti", 0.5642, 0.3999, 0.8566], ["O", 0.3407, 0.17, 0.6486], ["O", 0.1183, 0.5141, 0.8361], ["O", 0.4113, 0.9985, 0.7108], ["Y", 0.121, 0.498, 0.7432], ["O", 0.0111, 0.9996, 0.9602], ["Ti", 0.0159, 0.3366, 0.6613], ["Y", 0.3522, 0.8827, 0.9271], ["O", 0.5728, 0.6179, 0.7641], ["O", 0.0141, 0.0079, 0.7943], ["O", 0.2877, 0.4227, 0.8678], ["O", 0.9553, 0.7028, 0.82], ["Y", 0.6763, 0.1669, 0.9345], ["O", 0.1111, 0.0083, 0.8543], ["O", 0.95, 0.992, 0.6475], ["Y", 0.6602, 0.1463, 0.8602], ["Y", 0.0462, 0.3424, 0.8654], ["Y", 0.3055, 0.1013, 0.8844], ["O", 0.7346, 0.7277, 0.8489], ["O", 0.5025, 0.0095, 0.9606], ["Y", 0.0045, 0.8242, 0.9342], ["O", 0.6341, 0.7932, 0.6487], ["O", 0.9237, 0.0337, 0.7053], ["O", 0.2258, 0.1215, 0.7059], ["Ti", 0.1413, 0.1057, 0.8211], ["O", 0.1681, 0.3305, 0.6474], ["O", 0.1035, 0.7017, 0.7562], ["O", 0.5068, 0.3681, 0.8958], ["O", 0.8665, 0.6585, 0.6493], ["O", 0.7104, 0.4301, 0.7882], ["O", 0.1619, 0.344, 0.9601], ["O", 0.63, 0.868, 0.7738], ["O", 0.5528, 0.1749, 0.7537], ["Y", 0.7181, 0.6229, 0.8061], ["O", 0.8299, 0.6688, 0.9615], ["Ti", 0.3661, 0.1424, 0.7311], ["O", 0.6604, 0.8269, 0.9619], ["O", 0.1807, 0.8331, 0.96], ["Ti", 0.4535, 0.701, 0.7742], ["Ti", 0.2663, 0.8323, 0.7319], ["O", 0.9313, 0.3892, 0.7733], ["Y", 0.3358, 0.4048, 0.911], ["O", 0.071, 0.2759, 0.7509], ["Ti", 0.6189, 0.9298, 0.8154], ["Y", 0.6754, 0.8289, 0.8822], ["Y", 0.9349, 0.1923, 0.7939], ["Ti", 0.1452, 0.491, 0.9466], ["O", 0.1075, 0.8048, 0.707], ["O", 0.8581, 0.1904, 0.6469], ["O", 0.5018, 0.4491, 0.8236], ["Y", 0.3228, 0.3148, 0.6781], ["O", 0.7976, 0.0077, 0.8205], ["O", 0.0009, 0.4957, 0.9615], ["O", 0.6606, 0.3377, 0.6499], ["O", 0.4999, 0.4993, 0.6527], ["O", 0.1679, 0.8612, 0.6492], ["Y", 0.6913, 0.5237, 0.9291], ["Ti", 0.5157, 0.467, 0.7386], ["Y", 0.6968, 0.5209, 0.6755], ["O", 0.887, 0.7512, 0.7625], ["O", 0.8631, 0.2787, 0.8359], ["Y", 0.3056, 0.4953, 0.8242], ["O", 0.2862, 0.5359, 0.7745], ["O", 0.8216, 0.0703, 0.7547], ["Y", 0.9163, 0.4793, 0.8165], ["O", 0.8776, 0.6503, 0.9035], ["O", 0.2538, 0.9807, 0.7525], ["O", 0.2787, 0.0801, 0.8068], ["O", 0.7677, 0.1905, 0.7136], ["O", 0.8584, 0.7617, 0.7046], ["Ti", 0.934, 0.183, 0.7247], ["O", 0.1855, 0.8939, 0.9015], ["Y", 0.1299, 0.6752, 0.6715], ["O", 0.0532, 0.3576, 0.6993], ["O", 0.49, 0.5142, 0.9579], ["O", 0.84, 0.1553, 0.9592], ["Y", 0.972, 0.1141, 0.927]]}, "definitions": "The barrier for holes is the channel's valence edge less the insulator's, and that for electrons is the insulator's conduction edge less the channel's. By our own rule, the glass's valence edge passes over one filled level for every 20 anions, which in oxides usually puts it 0.2 to 0.7 eV under the highest, and with nitrogen can put it further. Its conduction edge passes over up to as many empty levels that are spread over fewer than ten atoms.", "run_times": ["r²SCAN and HSE06 on the channel's crystal (4 atoms): 11 s on 16 vCPUs (Intel Xeon).", "melt, quench and vibrations of the glass with PET-MAD, 6 runs (98 atoms): 1,587 to 1,662 s each on 4 vCPUs (AMD EPYC).", "r²SCAN relaxation of the glass in the DFT code, 6 runs (98 atoms): 84 to 285 s each on 16 vCPUs (AMD EPYC).", "levels of the glass in the DFT code, once with HSE06 and twice with dielectric-dependent PBE0, 6 runs (98 atoms): 215 to 351 s each on 16 vCPUs (AMD EPYC).", "melt and quench of the insulator on the channel with PET-MAD, 10 runs (283 atoms): 830 to 1,742 s each on 16 vCPUs (AMD EPYC, Intel Xeon).", "r²SCAN relaxation of the stack in the DFT code, 10 runs (373 atoms): 442 to 1,007 s each on 16 vCPUs (AMD EPYC, Intel Xeon)."]}